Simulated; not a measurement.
{"formula": "RbAcW2O8", "space_group": "C2/m", "property": "electric field gradients and quadrupole couplings", "method": {"name": "r²SCAN", "program": "dft", "known_error": "In our tests on 74 crystals, 83 quadrupole couplings of various elements lay typically 10% from the measured ones, and within 25% four times in five, though small ones can be far off."}, "notes": ["The gradients are for atoms at rest. Vzz is the tensor's principal value of largest size. A coupling is the size of eQVzz/h, for the isotope's tabulated quadrupole moment Q (Stone, IAEA, INDC(NDS)-0833, 2021). A site's number counts its element's sites in the structure's order.", "Spin–orbit coupling is left out, which can move the gradients at and beside W. In our tests it moved some heavy elements' by next to nothing, and Bi's in Bi₂Se₃ by over half.", "The remaining notes are on the crystal's structure and ground state.", "In a wide-gap oxide of Ti, V, Nb, Ta, Mo or W, the gap in r²SCAN is typically 0 to 15% below the measured edge of absorption, by our tests."], "caution": "Some of these results are doubtful; see the notes after them.", "values": {"sites": {"Rb": {"Vzz_1e21_V_per_m2": -3.04, "asymmetry": 0.61, "Vzz_axis": "towards a neighbouring O", "isotope": "87Rb", "quadrupole_coupling_size_MHz": 9.82, "highest_NQR_line_MHz": 5.2}, "Ac": {"Vzz_1e21_V_per_m2": 10.7, "asymmetry": 0.9}, "W1": {"Vzz_1e21_V_per_m2": -22.0, "asymmetry": 0.89}, "W2": {"Vzz_1e21_V_per_m2": -13.4, "asymmetry": 0.74}, "O1": {"Vzz_1e21_V_per_m2": -2.6, "asymmetry": 0.82, "isotope": "17O", "quadrupole_coupling_size_MHz": 1.61, "highest_NQR_line_MHz": 0.438}, "O2": {"Vzz_1e21_V_per_m2": -3.42, "asymmetry": 0.19, "isotope": "17O", "quadrupole_coupling_size_MHz": 2.12, "highest_NQR_line_MHz": 0.631}, "O3": {"Vzz_1e21_V_per_m2": -0.44, "asymmetry": 0.49, "isotope": "17O", "quadrupole_coupling_size_MHz": 0.275, "highest_NQR_line_MHz": 0.079}, "O4": {"Vzz_1e21_V_per_m2": -1.12, "asymmetry": 0.79, "isotope": "17O", "quadrupole_coupling_size_MHz": 0.694, "highest_NQR_line_MHz": 0.19}, "O5": {"Vzz_1e21_V_per_m2": -2.97, "asymmetry": 0.79, "isotope": "17O", "quadrupole_coupling_size_MHz": 1.84, "highest_NQR_line_MHz": 0.504}}}, "structure": {"cell": {"a": 10.593, "b": 11.164, "c": 7.784, "beta": 126.54}, "sites": [["Rb", "4i", 0.188, 0, 0.5328], ["Ac", "4g", 0, 0.1995, 0], ["W", "4h", 0, 0.3392, 0.5], ["W", "4i", 0.302, 0, 0.0681], ["O", "4i", 0.0862, 0, 0.9108], ["O", "4i", 0.4873, 0, 0.6555], ["O", "8j", 0.045, 0.2423, 0.3627], ["O", "8j", 0.1705, 0.3774, 0.0527], ["O", "8j", 0.2122, 0.3766, 0.7293]], "relaxed_in": "r²SCAN", "starting_structure": "a guess, made by putting other elements into another crystal's structure, and relaxing or resizing it with learned potentials"}, "ground_state": {"method": "r²SCAN", "program": "dft", "energy_above_hull_meV_per_atom": 0, "magnetic_order": "none"}, "notes_on_the_results": {"notes": ["We haven't compared a gradient at Ac, W1 and W2 with measurement, so the known error doesn't cover it.", "Where the asymmetry is near 1, Vzz's sign and axis say little."]}, "run_times": {"this_property": ["r²SCAN single point with electric field gradients (24 atoms, 120 k-points): 11 s on 16 vCPUs (AMD EPYC)."]}}